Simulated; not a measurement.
{"formula": "LaBS3", "space_group": "P2_1/m", "property": "orbital make-up of the electronic states", "method": {"name": "r²SCAN, with Löwdin's projections of the states", "program": "our DFT code", "known_error": "In our tests on 61 crystals, our DFT code and VASP agreed within 0.05 eV on a centre and 1 point on a share nine times in ten, but another choice of orbitals often changes a share by 10 to 60% of itself, and typically moves a centre by 0.1 eV, or by 0.3 for an early metal's d and 0.7 for a metal's p."}, "notes": ["Our DFT code projects the states on free atoms' orbitals, made orthogonal by Löwdin's method, and our own script averages over energy, so counts and shares are approximate.", "A shell's centre is the mean energy of the middle 80% of its filled states, over all its element's atoms, and its marks are the means around their 10% and 90% points. Its count includes its share of the bonds, so a formally empty shell has one too.", "Energies are from the valence-band top, and states are counted down to −12 eV, or −17 for La 5d, B 2p and S 3p. A shell may have gaps between its marks, so its centre is a mean and needn't be a level. Weight in a distant band can pull a mark far out, and the centre too.", "The shares of the highest filled and the lowest empty state are means over any states that are degenerate with them. Those within 0.3 eV can differ, since a flatter band nearby can outweigh that state.", "The rest of the states lies in shells that aren't named, such as most elements' outer s, or in no orbital, as between the atoms. Most metals' empty p shells aren't projected on, so their neighbours' counts and shares take in part of that weight.", "The d shell of La is wide enough to take in part of the neighbours' states, so its weight in the filled states can be too high.", "The f shell of La is empty in the free atom, so its count is mixed in from other states, and its weight in the filled states depends much on the projection.", "r²SCAN puts the empty f levels of La too low, so their share of the lowest empty states can be too high.", "The remaining notes are on the crystal's structure and ground state.", "The gap in r²SCAN is typically 20 to 30% too narrow, by our tests."], "caution": "The crystal's structure or ground state is in some doubt; see the notes after the results.", "structure": {"cell": {"a": 5.377, "b": 6.184, "c": 7.007, "beta": 109.31}, "sites": [["La", "2e", 0.1521, 0.25, 0.2939], ["B", "2e", 0.2138, 0.25, 0.7609], ["S", "2e", 0.9316, 0.25, 0.8481], ["S", "4f", 0.3188, 0.505, 0.6889]], "relaxed_in": "r²SCAN", "starting_structure": "a calculated one from the Alexandria database"}, "values": {"filled_shells": {"La 5d": {"electrons_per_atom": 1.6, "centre_eV": null, "lower_mark_eV": null, "upper_mark_eV": -1.0}, "La 4f": {"electrons_per_atom": 0.2, "centre_eV": -1.47, "lower_mark_eV": -3.8, "upper_mark_eV": -0.5}, "B 2p": {"electrons_per_atom": 2.3, "centre_eV": null, "lower_mark_eV": null, "upper_mark_eV": -2.6}, "S 3p": {"electrons_per_atom": 4.5, "centre_eV": -2.53, "lower_mark_eV": -5.5, "upper_mark_eV": -0.8}}, "shares_within_0.3_eV_of_the_valence_band_top_percent": {"S 3p": 87, "La 4f": 7, "La 5d": 5, "the rest": 1}, "shares_within_0.3_eV_of_the_conduction_band_bottom_percent": {"La 5d": 34, "B 2p": 33, "S 3p": 14, "La 4f": 11, "the rest": 8}, "shares_of_the_highest_filled_state_percent": {"S 3p": 89, "La 4f": 9, "La 5d": 2, "the rest": 1}, "shares_of_the_lowest_empty_state_percent": {"B 2p": 36, "La 5d": 36, "S 3p": 12, "La 4f": 8, "the rest": 8}}, "ground_state": {"method": "r²SCAN", "program": "our DFT code", "energy_above_hull_meV_per_atom": 66, "magnetic_order": "none"}, "notes_on_the_results": {"notes": ["Part of La 5d lies far down, among the s bands, which pull its lower mark down to −11.7 eV, and can pull its centre too, which comes out at −3.40 eV, so neither is given as a value.", "Part of B 2p lies far down, among the s bands, which pull its lower mark down to −12.5 eV, and can pull its centre too, which comes out at −6.65 eV, so neither is given as a value.", "The remaining notes are on the crystal's structure and ground state.", "The crystal lies 66 meV per atom above another structure of this formula, one built by analogy with a form of PrBS₃, in space group Pna2_1."]}, "run_times": {"this_property": ["Our DFT code, r²SCAN single point with density of states (10 atoms, 80 k-points, 891-point k-mesh for the density of states): 17 s on 16 vCPUs (AMD EPYC)."]}}